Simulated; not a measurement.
{"step": "NH3* + F* → NH2* + HF*", "face": "HfN(100)", "about": "Part of a network of reactions for the thermal atomic layer deposition of HfN on itself. The slab was cut from the crystal at rev-vdW-DF2's lattice (a = 4.529 Å), and is 6.9 Å thick, with its lowest 50% of atoms held and Hf and N outermost. In rev-vdW-DF2 it had the lowest surface energy of 6 endings with the film's own formula, of 6 low-index faces that aren't polar, each in its smallest cell. In rev-vdW-DF2's tests of this slab with Cl, CO and an adatom, a finer k-mesh than the energies' moved an energy of adsorption by up to 0.02 eV (1.1%), a wider cell (where the site was the same) by 0.01 eV (0.6%), and more held layers by 0.07 eV (3.0%), where the percentages are of those energies' mean size. Its low work function can bring the program's warning of density in the vacuum, but 7.5 Å more vacuum moved the energies of NH₃, NH₂ and Br by at most 0.001 eV (0.1% of their binding). Vibrations are taken on a rigid slab, so by the reduced mass the stretch of a bond to one of its N, other than H's, can be a quarter or more too low.", "method": "Plane-wave PAW DFT in our DFT code. rev-vdW-DF2 made the structures and vibrations, from starts that learned potentials proposed, and r²SCAN+rVV10, optB88-vdW and RPBE are single points on those structures. optB88-vdW is close kin to rev-vdW-DF2, so their agreement shows little, and RPBE has no dispersion, so it binds large fragments too weakly. A star marks what is adsorbed. Each fragment is alone in its cell on a clean face, where a film that grows is crowded and rough. Energies are electronic, with no zero-point energy unless they say so. The slab is Hf40N40, with its lowest 40 atoms held, in a cell of 1.03 nm² by 22.5 Å, with a dipole correction. Its k-mesh is 2×2 shifted for structures and 3×3 for energies, which are extrapolated from a Gaussian smearing of 0.2 eV. Each energy had a search for lower electronic states. rev-vdW-DF2's also tested for a magnet, and the other methods have spin only where it found one. Wavenumbers are with the slab held still, so by the reduced mass the stretch of a bond to one of its atoms is too low, by up to about half where that atom is much the lighter. Reactants and products are each at their lowest found, and apart, from runs that aren't among those timed here. Atoms count as bonded within 1.22 times the sum of their covalent radii plus 0.1 Å, and hollows of different stacking aren't told apart.", "search": "The learned potential PET-MAD began 36 scans and 80 guesses with the bonds half made, and refined the lowest. DFT tried 1 of the lowest paths, and a lower one may exist. Moves between sites and conformers are taken to be faster than the step. One calculator jumped between all these structures, which is the likely cause of any warning on its trajectory's energy.", "known_errors": ["Against 15 barriers of small molecules on Ru, Rh, Ir and NiAl, derived from measurements (three are those of functionals that match molecular beams, one of them RPBE), the mean absolute error was 0.41 eV (46% of the mean size) in rev-vdW-DF2, 0.50 (55%) in r²SCAN+rVV10, 0.35 (39%) in optB88-vdW and 0.16 (18%) in RPBE. On average rev-vdW-DF2 put the 7 from the gas 0.56 eV (77%) too low, the 5 splittings on the surface 0.29 eV (31%) too low and the 3 recombinations 0.28 eV (22%) too high. In rev-vdW-DF2, 29 differences between them of over 0.2 eV (0.87 on average) were 58% off, and 86% had the right sign. So rev-vdW-DF2 missed our pass mark (0.2 eV and 25%, with differences under 50% off and 85% right in sign). RPBE met it. Trends between faces are barely tested. No measured case had a halogen, a precursor or a large ligand, or was on Mo or a silicide.", "A random 162 steps were searched again on PET-MAD alone, about three times as hard and from another seed. In rev-vdW-DF2 its top was over 0.1 eV lower (about 14% of a typical barrier) in 24, and that much higher in 11. Only 10 of the lower ones were converged saddles that lead to the products, and those were at most 0.5 eV lower.", "As a test of the program alone, VASP made r²SCAN+rVV10 single points on the same structures for 1099 steps of smaller fragments without spin. Its barriers differed from our DFT code's by a mean 0.004 eV (0.6% of their mean size), and by at most 0.03."], "outcome": "On the lowest proposed path DFT couldn't converge this step's saddle, so the barrier is only an estimate, which may be too high or too low. The top is no stationary point: DFT relaxed it with its reacting coordinates held where PET-MAD's path was highest, and with springs on any other bond within the adsorbate that was about to part. ", "in_rev-vdW-DF2": {"apart": {"NH3*": "N to 1 Hf", "F*": "F to 1 Hf", "NH2*": "N to 2 Hf"}, "at_the_top": {"bonds_to_the_slab_Å": {"N1–Hf(s)": [2.08], "F5–Hf(s)": [2.45]}, "own_bonds_Å": {"N1–H3": 1.02, "N1–H4": 1.02, "H2–F5": 0.98}, "bader_charge_e": -0.73, "bader_charges_e": {"N1": -1.28, "H2": 0.67, "H3": 0.33, "H4": 0.33, "F5": -0.78}, "work_function_eV": {"clean": 2.87, "with_it": 3.04}, "d_band_centre_of_the_bonded_atoms_when_clean_eV": 1.44, "largest_move_of_a_slab_atom_Å": 0.3, "wavenumbers_cm-1": "82 84 101 143 157 251 404 483 503 619 740 1494 2859 3402 3485", "structure_Å": "N1 0.00 0.00 2.24; H2 2.39 -1.20 1.56; H3 0.36 0.74 2.85; H4 -0.38 -0.73 2.84; F5 3.11 -1.55 2.13; Hf(s) -0.11 0.06 0.16; Hf(s) 3.99 -2.00 -0.11"}}, "notes": ["HF* has no energy, as it relaxed to F* + H*."], "doubts": ["Some of these results are doubtful; see the notes after them."], "notes_on_the_results": {"doubts": ["No minimum was found for HF on this face, so the barrier leaves out the products. With HF as a gas they lie 2.37 eV above the reactants in rev-vdW-DF2, and 0.65 eV above this top, so freeing it takes at least that much more."]}, "run_times": ["a search for a fragment's poses with the learned potential PET-MAD (84 atoms): 91 s on 16 vCPUs (AMD EPYC).", "a search for a step's saddles with the learned potential PET-MAD (85 atoms): 1,204 s on 16 vCPUs (Intel Xeon).", "rev-vdW-DF2 search for a saddle and its ends in our DFT code, with the learned potential PET-MAD choosing the steps (85 atoms): 299 s on 16 vCPUs (AMD EPYC).", "rev-vdW-DF2 relaxation of a slab in our DFT code (80 atoms): 41 s on 16 vCPUs (AMD EPYC).", "rev-vdW-DF2 single point on a slab in our DFT code, with a search for lower electronic states, 3 runs (80 to 85 atoms): 29 to 457 s each on 16 vCPUs (AMD EPYC).", "r²SCAN+rVV10 single point on a slab in our DFT code, with a search for lower electronic states, 2 runs (80 to 85 atoms): 248 to 399 s each on 16 vCPUs (AMD EPYC, Intel Xeon).", "optB88-vdW single point on a slab in our DFT code, with a search for lower electronic states, 2 runs (80 to 85 atoms): 72 to 164 s each on 16 vCPUs (AMD EPYC, Intel Xeon).", "RPBE single point on a slab in our DFT code, with a search for lower electronic states, 2 runs (80 to 85 atoms): 51 to 55 s each on 16 vCPUs (AMD EPYC).", "rev-vdW-DF2 force constants of an adsorbate by finite differences in our DFT code (85 atoms): 1,654 s on 16 vCPUs (Intel Xeon)."]}